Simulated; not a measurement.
{"material": "amorphous Ga₂O₃ on GaAs", "family": "amorphous insulators on silicon, germanium and other cubic channels", "design": {"channel": "GaAs", "host": "Ga", "guest": null, "share": 0.5, "nitrogen": 0}, "what": "one periodic stack of amorphous Ga₂O₃ and GaAs(001), with two interfaces", "formula": "Ga110As40O105", "method": "A stack is periodic, with two abrupt interfaces on GaAs(001), and has no native oxide, interlayer, hydrogen or fixed charge. Both of the channel's faces end in Ga. The insulator has just enough extra anions to take the electrons of the faces' cut bonds. The insulator was melted and quenched between the faces by the learned potential PET-MAD, with every mass set to 25 u, under restraints that keep the channel whole, its back bonds free of anions, the anions apart and the film unpolarised. Then r²SCAN relaxed it for up to about eight steps at one k-point, with the channel's inner planes held, and lined up the two sides by the potentials at their atoms. The insulator's edges are medians over 6 cells of the glass alone, which PET-MAD quenched and r²SCAN relaxed. They are from PBE0 with 1/ε∞ of exact exchange, in one snapshot of PET-MAD's zero-point and 300 K vibrations. The channel's edges are HSE06's at r²SCAN's lattice, with the valence edge raised as spin–orbit coupling raises r²SCAN's. The code is our DFT code, but for the channel's lattice and spin–orbit shift and the glass's ε∞, which are VASP's.", "check_against_measurements": {"summary": "This method failed its check, against internal photoemission from one group on 12 channels and photoemission from seven groups on silicon. Between channels, a change in the insulator's conduction edge over the channel's valence edge was 0.68 eV off (root mean square), where 0.5 was allowed and predicting no change gives 0.70. A change of insulator was 0.69 eV off for electrons, against 0.64, and 0.87 for holes, against 0.92. Without silica, both were about twice as far off as predicting no change. Against internal photoemission, the conduction edges of insulators other than silica lay 0.5 eV too low on silicon, on average, and 0.5 eV too high on germanium. Barriers for holes were 0.7 eV too high on average, and Al₂O₃'s and HfO₂'s on silicon 0.9 to 2.3 eV too high. Nine of the alloy channels weren't compared, SiGe among them. The channel's gap, which the barrier for electrons subtracts, is unchecked, as are the density, the permittivity and the bonds.", "properties": {}}, "caveats": ["The potential feels no long-range field, and it sets where the ions near the interface end up, and so the interface's dipole. Melting eight pairs again in r²SCAN moved their mean barriers by up to 0.7 eV, and the standard errors leave that out.", "A stack has a gap if r²SCAN gives it over 0.3 eV at its one k-point. The others are averaged in, and the mean is unsound if they are the majority.", "By our own rule, a cell is partly crystallised if its cations' strongest Bragg peak is over half a perfect crystal's. Glassy ones have 0.15 to 0.4 of it, and some lie between.", "The hybrid's gaps of these glasses can miss those of real films by about 2 eV either way. Silica's is 9.9 eV against a measured 8.9 (Afanas'ev and Stesmans, 2000)."], "this_stack": {"electron_barrier_ev": -0.031, "hole_barrier_ev": 3.485, "r2scan_gap_at_one_k_point_ev": 1.044}, "mean_of_all_stacks": {"electron_barrier_ev": 0.021, "hole_barrier_ev": 3.433, "percent_with_a_gap": 100.0}, "partly_crystallised": false, "strongest_bragg_peak_of_the_cations": 0.186, "mean_atom_of_the_channel_faces": {"bonds_to_insulator_anions": 2.062, "bonds_to_insulator_cations": 0.062, "bonds_along_the_face": 0.0, "share_with_under_four_bonds": 0.0}, "largest_force_left_ev_angstrom": 0.042, "quench_ps": 14.7, "structure_from_learned_potential": {"lattice_angstrom": [[11.336, 0.0, 0.0], [0.0, 11.336, 0.0], [0.0, 0.0, 32.653]], "sites_fractional": [["Ga", 0.0262, 0.036, 0.4442], ["Ga", 0.2347, 0.2385, 0.4364], ["Ga", 0.9765, 0.4803, 0.4364], ["Ga", 0.2538, 0.7551, 0.4343], ["Ga", 0.5353, 0.0515, 0.4296], ["Ga", 0.7581, 0.2649, 0.4229], ["Ga", 0.5356, 0.519, 0.4399], ["Ga", 0.7268, 0.7301, 0.4321], ["As", 0.1241, 0.3783, 0.3933], ["As", 0.3742, 0.1353, 0.3908], ["As", 0.1214, 0.8851, 0.3954], ["As", 0.3822, 0.6221, 0.395], ["As", 0.6261, 0.3911, 0.3866], ["As", 0.8868, 0.1231, 0.3916], ["As", 0.6251, 0.8831, 0.3918], ["As", 0.8758, 0.626, 0.3922], ["Ga", 0.0043, 0.2522, 0.3477], ["Ga", 0.2492, 0.0003, 0.349], ["Ga", 0.0024, 0.757, 0.3496], ["Ga", 0.2544, 0.503, 0.3497], ["Ga", 0.5007, 0.2574, 0.3468], ["Ga", 0.7556, 0.9999, 0.348], ["Ga", 0.498, 0.7508, 0.3492], ["Ga", 0.7554, 0.5068, 0.3453], ["As", 0.125, 0.125, 0.3038], ["As", 0.375, 0.375, 0.3038], ["As", 0.125, 0.625, 0.3038], ["As", 0.375, 0.875, 0.3038], ["As", 0.625, 0.125, 0.3038], ["As", 0.875, 0.375, 0.3038], ["As", 0.625, 0.625, 0.3038], ["As", 0.875, 0.875, 0.3038], ["Ga", 0.0, 0.0, 0.2604], ["Ga", 0.25, 0.25, 0.2604], ["Ga", 0.0, 0.5, 0.2604], ["Ga", 0.25, 0.75, 0.2604], ["Ga", 0.5, 0.0, 0.2604], ["Ga", 0.75, 0.25, 0.2604], ["Ga", 0.5, 0.5, 0.2604], ["Ga", 0.75, 0.75, 0.2604], ["As", 0.125, 0.375, 0.217], ["As", 0.375, 0.125, 0.217], ["As", 0.125, 0.875, 0.217], ["As", 0.375, 0.625, 0.217], ["As", 0.625, 0.375, 0.217], ["As", 0.875, 0.125, 0.217], ["As", 0.625, 0.875, 0.217], ["As", 0.875, 0.625, 0.217], ["Ga", 0.0, 0.25, 0.1736], ["Ga", 0.25, 0.0, 0.1736], ["Ga", 0.0, 0.75, 0.1736], ["Ga", 0.25, 0.5, 0.1736], ["Ga", 0.5, 0.25, 0.1736], ["Ga", 0.75, 0.0, 0.1736], ["Ga", 0.5, 0.75, 0.1736], ["Ga", 0.75, 0.5, 0.1736], ["As", 0.125, 0.125, 0.1302], ["As", 0.375, 0.375, 0.1302], ["As", 0.125, 0.625, 0.1302], ["As", 0.375, 0.875, 0.1302], ["As", 0.625, 0.125, 0.1302], ["As", 0.875, 0.375, 0.1302], ["As", 0.625, 0.625, 0.1302], ["As", 0.875, 0.875, 0.1302], ["Ga", 0.0067, 0.9985, 0.0858], ["Ga", 0.2567, 0.245, 0.0831], ["Ga", 0.0076, 0.4997, 0.0848], ["Ga", 0.2457, 0.7488, 0.0859], ["Ga", 0.5016, 0.004, 0.0873], ["Ga", 0.7523, 0.2498, 0.0852], ["Ga", 0.5076, 0.4932, 0.0869], ["Ga", 0.7532, 0.7457, 0.0872], ["As", 0.1433, 0.3867, 0.0377], ["As", 0.3765, 0.1085, 0.0409], ["As", 0.1238, 0.8716, 0.0393], ["As", 0.3806, 0.6209, 0.0471], ["As", 0.6327, 0.3749, 0.0386], ["As", 0.8937, 0.1354, 0.0427], ["As", 0.6395, 0.8856, 0.0458], ["As", 0.8793, 0.6256, 0.0429], ["Ga", 0.0046, 0.2762, 0.9964], ["Ga", 0.2585, 0.9592, 0.9879], ["Ga", 0.9763, 0.7702, 0.9953], ["Ga", 0.3013, 0.4923, 0.9928], ["Ga", 0.4903, 0.2503, 0.0008], ["Ga", 0.7804, 0.9986, 0.0028], ["Ga", 0.5038, 0.7596, 0.011], ["Ga", 0.7878, 0.4798, 0.9972], ["Ga", 0.235, 0.3707, 0.6098], ["O", 0.0838, 0.3735, 0.8121], ["Ga", 0.3377, 0.6065, 0.5754], ["Ga", 0.513, 0.0879, 0.7454], ["O", 0.0246, 0.6838, 0.9522], ["Ga", 0.685, 0.6576, 0.6953], ["O", 0.2277, 0.2977, 0.6635], ["Ga", 0.3892, 0.1402, 0.8439], ["O", 0.6258, 0.4378, 0.8126], ["O", 0.5876, 0.8645, 0.841], ["O", 0.8929, 0.8896, 0.6545], ["Ga", 0.6526, 0.0196, 0.8401], ["Ga", 0.8839, 0.3702, 0.509], ["Ga", 0.0824, 0.748, 0.5825], ["O", 0.3979, 0.0599, 0.7907], ["O", 0.7382, 0.3246, 0.9011], ["O", 0.1767, 0.672, 0.7687], ["Ga", 0.2146, 0.6867, 0.823], ["O", 0.2253, 0.4149, 0.7428], ["O", 0.6941, 0.8142, 0.9104], ["O", 0.5208, 0.9102, 0.7517], ["O", 0.7706, 0.8669, 0.5533], ["Ga", 0.4336, 0.8415, 0.8558], ["O", 0.0128, 0.4512, 0.6858], ["Ga", 0.3708, 0.5543, 0.8891], ["O", 0.7045, 0.7005, 0.7995], ["Ga", 0.9141, 0.3261, 0.9129], ["O", 0.2818, 0.2985, 0.5622], ["O", 0.5354, 0.4201, 0.4855], ["O", 0.5822, 0.6075, 0.6544], ["O", 0.8705, 0.8848, 0.9735], ["Ga", 0.1636, 0.2271, 0.526], ["Ga", 0.9143, 0.1196, 0.5356], ["Ga", 0.6667, 0.7713, 0.5206], ["O", 0.7612, 0.4365, 0.5377], ["Ga", 0.019, 0.1054, 0.7041], ["O", 0.3151, 0.2213, 0.8929], ["Ga", 0.9847, 0.7869, 0.8499], ["O", 0.446, 0.4089, 0.6928], ["O", 0.8467, 0.4462, 0.6314], ["O", 0.7378, 0.0606, 0.9522], ["O", 0.715, 0.8128, 0.7173], ["Ga", 0.3687, 0.9055, 0.7718], ["O", 0.095, 0.4292, 0.5948], ["O", 0.9954, 0.2619, 0.5276], ["Ga", 0.6558, 0.8375, 0.7713], ["Ga", 0.3967, 0.3556, 0.5221], ["Ga", 0.1231, 0.3497, 0.7065], ["O", 0.7737, 0.185, 0.5181], ["Ga", 0.5801, 0.6923, 0.6055], ["O", 0.6726, 0.0797, 0.7263], ["O", 0.999, 0.7479, 0.5332], ["O", 0.9053, 0.5482, 0.7568], ["Ga", 0.417, 0.9185, 0.5015], ["O", 0.524, 0.2533, 0.5392], ["Ga", 0.3231, 0.7446, 0.9435], ["O", 0.8811, 0.3646, 0.9723], ["O", 0.6118, 0.8488, 0.6167], ["O", 0.9892, 0.0812, 0.8075], ["O", 0.1329, 0.1413, 0.4661], ["O", 0.3525, 0.7874, 0.8099], ["O", 0.9518, 0.1509, 0.6543], ["O", 0.4695, 0.2766, 0.6305], ["O", 0.9944, 0.4996, 0.4939], ["O", 0.8369, 0.632, 0.6781], ["O", 0.022, 0.6636, 0.6255], ["O", 0.2123, 0.865, 0.9382], ["O", 0.3541, 0.9783, 0.8695], ["Ga", 0.2037, 0.9309, 0.8871], ["O", 0.5806, 0.0451, 0.5793], ["Ga", 0.4718, 0.9042, 0.5869], ["Ga", 0.9206, 0.6097, 0.9206], ["Ga", 0.966, 0.0818, 0.8648], ["O", 0.5372, 0.6591, 0.9691], ["O", 0.0469, 0.2489, 0.9417], ["Ga", 0.3525, 0.5102, 0.7247], ["Ga", 0.3851, 0.2602, 0.6782], ["O", 0.1242, 0.0696, 0.8835], ["O", 0.0417, 0.6309, 0.8261], ["O", 0.1302, 0.1056, 0.5622], ["O", 0.9542, 0.9988, 0.4961], ["Ga", 0.7238, 0.2316, 0.7428], ["O", 0.7846, 0.7931, 0.4806], ["Ga", 0.9908, 0.0025, 0.6266], ["Ga", 0.5605, 0.2015, 0.5923], ["O", 0.2353, 0.1052, 0.9686], ["O", 0.4218, 0.7307, 0.596], ["O", 0.049, 0.7443, 0.7124], ["Ga", 0.7964, 0.2023, 0.6512], ["Ga", 0.229, 0.0001, 0.5847], ["Ga", 0.8503, 0.4741, 0.703], ["O", 0.9464, 0.2406, 0.8651], ["Ga", 0.6867, 0.4443, 0.865], ["O", 0.8576, 0.365, 0.4529], ["O", 0.295, 0.581, 0.9431], ["O", 0.7616, 0.0636, 0.8786], ["O", 0.8677, 0.7022, 0.8759], ["Ga", 0.7438, 0.4082, 0.5927], ["O", 0.9788, 0.4721, 0.8972], ["Ga", 0.6196, 0.1627, 0.5041], ["Ga", 0.0912, 0.6259, 0.508], ["O", 0.4151, 0.517, 0.5373], ["Ga", 0.9025, 0.9681, 0.7809], ["O", 0.5268, 0.8378, 0.5311], ["O", 0.7824, 0.3074, 0.696], ["Ga", 0.9865, 0.483, 0.8396], ["Ga", 0.9985, 0.497, 0.6297], ["Ga", 0.2544, 0.4137, 0.8016], ["Ga", 0.1815, 0.1722, 0.9229], ["Ga", 0.4255, 0.3096, 0.9206], ["Ga", 0.0075, 0.6737, 0.7662], ["Ga", 0.9814, 0.2472, 0.7943], ["O", 0.148, 0.8086, 0.8556], ["O", 0.1271, 0.0236, 0.6733], ["O", 0.8847, 0.0404, 0.584], ["O", 0.5615, 0.2472, 0.7581], ["O", 0.6221, 0.6413, 0.463], ["O", 0.3858, 0.8441, 0.9833], ["Ga", 0.7509, 0.5374, 0.7846], ["Ga", 0.8063, 0.9325, 0.9196], ["Ga", 0.9489, 0.744, 0.6686], ["O", 0.9351, 0.9261, 0.8813], ["Ga", 0.2872, 0.9989, 0.6801], ["O", 0.1549, 0.6519, 0.4597], ["Ga", 0.5901, 0.5023, 0.533], ["O", 0.5098, 0.0453, 0.4858], ["Ga", 0.7242, 0.9683, 0.5968], ["O", 0.5529, 0.1386, 0.858], ["O", 0.3912, 0.1151, 0.7039], ["O", 0.5874, 0.456, 0.5925], ["Ga", 0.6706, 0.1718, 0.9121], ["O", 0.4032, 0.4924, 0.7779], ["O", 0.9026, 0.0099, 0.7269], ["O", 0.2769, 0.8912, 0.7247], ["O", 0.6406, 0.1744, 0.447], ["O", 0.3803, 0.358, 0.974], ["O", 0.6403, 0.5999, 0.8812], ["O", 0.6494, 0.6437, 0.5554], ["O", 0.3398, 0.4972, 0.6189], ["O", 0.7156, 0.2512, 0.6056], ["O", 0.7809, 0.5756, 0.95], ["Ga", 0.7092, 0.7318, 0.8564], ["O", 0.6942, 0.525, 0.7299], ["Ga", 0.2131, 0.7374, 0.7183], ["O", 0.7434, 0.9618, 0.7963], ["O", 0.2659, 0.5418, 0.845], ["O", 0.365, 0.2921, 0.8162], ["Ga", 0.6541, 0.6672, 0.9338], ["O", 0.3986, 0.7213, 0.8923], ["O", 0.3451, 0.95, 0.5509], ["Ga", 0.7669, 0.9617, 0.6943], ["O", 0.3418, 0.9826, 0.6275], ["O", 0.2781, 0.2992, 0.4871], ["Ga", 0.8932, 0.8606, 0.5161], ["O", 0.322, 0.6429, 0.6969], ["O", 0.1052, 0.8973, 0.6019], ["O", 0.0584, 0.2272, 0.738], ["O", 0.828, 0.2719, 0.7817], ["O", 0.8251, 0.4899, 0.8341], ["Ga", 0.4911, 0.4588, 0.6392], ["O", 0.726, 0.0502, 0.649], ["O", 0.4764, 0.4354, 0.8914], ["O", 0.5415, 0.2169, 0.9451], ["O", 0.3429, 0.8677, 0.4579], ["O", 0.9535, 0.8184, 0.7937], ["Ga", 0.4977, 0.3646, 0.7911], ["O", 0.1912, 0.6527, 0.5552]]}, "structure_after_r2scan": {"lattice_angstrom": [[11.336, 0.0, 0.0], [0.0, 11.336, 0.0], [0.0, 0.0, 32.653]], "sites_fractional": [["Ga", 0.0152, 0.0273, 0.4443], ["Ga", 0.2256, 0.2308, 0.4352], ["Ga", 0.9669, 0.4723, 0.4357], ["Ga", 0.2468, 0.7511, 0.4335], ["Ga", 0.5262, 0.0427, 0.4293], ["Ga", 0.749, 0.2584, 0.4228], ["Ga", 0.5274, 0.5147, 0.4397], ["Ga", 0.7195, 0.7262, 0.4316], ["As", 0.1184, 0.3748, 0.3934], ["As", 0.3691, 0.1317, 0.3905], ["As", 0.1154, 0.8817, 0.3951], ["As", 0.3771, 0.6192, 0.3949], ["As", 0.6213, 0.3888, 0.3867], ["As", 0.8813, 0.1197, 0.3918], ["As", 0.6211, 0.8798, 0.3914], ["As", 0.8713, 0.6231, 0.3927], ["Ga", 0.0006, 0.2489, 0.3476], ["Ga", 0.2458, 0.9973, 0.3488], ["Ga", 0.9993, 0.7536, 0.3493], ["Ga", 0.2512, 0.5001, 0.3495], ["Ga", 0.4976, 0.2542, 0.3469], ["Ga", 0.7525, 0.9976, 0.3478], ["Ga", 0.4952, 0.7478, 0.3489], ["Ga", 0.7525, 0.504, 0.3454], ["As", 0.125, 0.125, 0.3038], ["As", 0.375, 0.375, 0.3038], ["As", 0.125, 0.625, 0.3038], ["As", 0.375, 0.875, 0.3038], ["As", 0.625, 0.125, 0.3038], ["As", 0.875, 0.375, 0.3038], ["As", 0.625, 0.625, 0.3038], ["As", 0.875, 0.875, 0.3038], ["Ga", 0.0, 0.0, 0.2604], ["Ga", 0.25, 0.25, 0.2604], ["Ga", 0.0, 0.5, 0.2604], ["Ga", 0.25, 0.75, 0.2604], ["Ga", 0.5, 0.0, 0.2604], ["Ga", 0.75, 0.25, 0.2604], ["Ga", 0.5, 0.5, 0.2604], ["Ga", 0.75, 0.75, 0.2604], ["As", 0.125, 0.375, 0.217], ["As", 0.375, 0.125, 0.217], ["As", 0.125, 0.875, 0.217], ["As", 0.375, 0.625, 0.217], ["As", 0.625, 0.375, 0.217], ["As", 0.875, 0.125, 0.217], ["As", 0.625, 0.875, 0.217], ["As", 0.875, 0.625, 0.217], ["Ga", 0.0, 0.25, 0.1736], ["Ga", 0.25, 0.0, 0.1736], ["Ga", 0.0, 0.75, 0.1736], ["Ga", 0.25, 0.5, 0.1736], ["Ga", 0.5, 0.25, 0.1736], ["Ga", 0.75, 0.0, 0.1736], ["Ga", 0.5, 0.75, 0.1736], ["Ga", 0.75, 0.5, 0.1736], ["As", 0.125, 0.125, 0.1302], ["As", 0.375, 0.375, 0.1302], ["As", 0.125, 0.625, 0.1302], ["As", 0.375, 0.875, 0.1302], ["As", 0.625, 0.125, 0.1302], ["As", 0.875, 0.375, 0.1302], ["As", 0.625, 0.625, 0.1302], ["As", 0.875, 0.875, 0.1302], ["Ga", 0.0073, 0.9963, 0.086], ["Ga", 0.2557, 0.2445, 0.0841], ["Ga", 0.0058, 0.5001, 0.0853], ["Ga", 0.244, 0.7479, 0.0857], ["Ga", 0.4999, 0.0041, 0.0873], ["Ga", 0.7505, 0.2488, 0.0855], ["Ga", 0.5063, 0.4922, 0.087], ["Ga", 0.7531, 0.7452, 0.0873], ["As", 0.1378, 0.3834, 0.0384], ["As", 0.3665, 0.1034, 0.0415], ["As", 0.1145, 0.8631, 0.0386], ["As", 0.3736, 0.6139, 0.0467], ["As", 0.6229, 0.3674, 0.038], ["As", 0.8922, 0.1323, 0.0436], ["As", 0.6368, 0.8822, 0.0454], ["As", 0.8745, 0.6207, 0.0424], ["Ga", 0.998, 0.2726, 0.9976], ["Ga", 0.2487, 0.9464, 0.9877], ["Ga", 0.9652, 0.7627, 0.9931], ["Ga", 0.2889, 0.4833, 0.9922], ["Ga", 0.4754, 0.2432, 0.0005], ["Ga", 0.7814, 0.9937, 0.0041], ["Ga", 0.4949, 0.7581, 0.0129], ["Ga", 0.776, 0.4739, 0.9989], ["Ga", 0.2114, 0.3578, 0.6085], ["O", 0.0518, 0.3581, 0.8116], ["Ga", 0.3175, 0.5945, 0.575], ["Ga", 0.479, 0.0769, 0.7463], ["O", 0.0062, 0.6791, 0.9483], ["Ga", 0.6564, 0.6453, 0.6959], ["O", 0.2034, 0.2844, 0.6624], ["Ga", 0.354, 0.1241, 0.8394], ["O", 0.597, 0.423, 0.8131], ["O", 0.563, 0.8494, 0.8392], ["O", 0.866, 0.8758, 0.6539], ["Ga", 0.6189, 0.0104, 0.8387], ["Ga", 0.8737, 0.3675, 0.5089], ["Ga", 0.0588, 0.734, 0.5829], ["O", 0.3424, 0.0505, 0.785], ["O", 0.7158, 0.3213, 0.9041], ["O", 0.1491, 0.6584, 0.7682], ["Ga", 0.1857, 0.6731, 0.8228], ["O", 0.196, 0.4022, 0.7423], ["O", 0.6726, 0.8048, 0.9105], ["O", 0.4919, 0.9033, 0.756], ["O", 0.7526, 0.8513, 0.5544], ["Ga", 0.4085, 0.8248, 0.8527], ["O", 0.9867, 0.4386, 0.6859], ["Ga", 0.3448, 0.5403, 0.8884], ["O", 0.6796, 0.6873, 0.7994], ["Ga", 0.8989, 0.3178, 0.9163], ["O", 0.2607, 0.2868, 0.5611], ["O", 0.524, 0.4146, 0.4851], ["O", 0.5571, 0.5936, 0.6541], ["O", 0.8573, 0.8775, 0.972], ["Ga", 0.1477, 0.2143, 0.5232], ["Ga", 0.8993, 0.1117, 0.5354], ["Ga", 0.6499, 0.7576, 0.5192], ["O", 0.7476, 0.4266, 0.5379], ["Ga", 0.9914, 0.0884, 0.7031], ["O", 0.2953, 0.2053, 0.8914], ["Ga", 0.9582, 0.7774, 0.8494], ["O", 0.4198, 0.3943, 0.6917], ["O", 0.822, 0.4324, 0.6317], ["O", 0.7446, 0.0661, 0.9548], ["O", 0.6812, 0.8015, 0.7175], ["Ga", 0.334, 0.8928, 0.7704], ["O", 0.0696, 0.4146, 0.5952], ["O", 0.9809, 0.2533, 0.5259], ["Ga", 0.628, 0.8265, 0.773], ["Ga", 0.3786, 0.3458, 0.522], ["Ga", 0.0989, 0.3363, 0.7047], ["O", 0.7575, 0.1744, 0.5185], ["Ga", 0.5606, 0.6798, 0.6054], ["O", 0.641, 0.067, 0.7262], ["O", 0.9814, 0.7392, 0.5326], ["O", 0.8774, 0.5348, 0.7566], ["Ga", 0.4046, 0.9113, 0.5009], ["O", 0.506, 0.2437, 0.5385], ["Ga", 0.3368, 0.7325, 0.945], ["O", 0.8704, 0.3587, 0.9738], ["O", 0.5907, 0.8356, 0.617], ["O", 0.966, 0.075, 0.8066], ["O", 0.1237, 0.1327, 0.4653], ["O", 0.3229, 0.7722, 0.8078], ["O", 0.9257, 0.1369, 0.6539], ["O", 0.4455, 0.2631, 0.6293], ["O", 0.9841, 0.4941, 0.4934], ["O", 0.8079, 0.6194, 0.6782], ["O", 0.9945, 0.6497, 0.6252], ["O", 0.2118, 0.8452, 0.9386], ["O", 0.3299, 0.9625, 0.8661], ["Ga", 0.1865, 0.911, 0.8889], ["O", 0.5565, 0.0311, 0.5798], ["Ga", 0.45, 0.8897, 0.5864], ["Ga", 0.8971, 0.6016, 0.9202], ["Ga", 0.9549, 0.0712, 0.8644], ["O", 0.5047, 0.6679, 0.9647], ["O", 0.0406, 0.2475, 0.9429], ["Ga", 0.3272, 0.4934, 0.7244], ["Ga", 0.3613, 0.2454, 0.6768], ["O", 0.1052, 0.0504, 0.8857], ["O", 0.0136, 0.6175, 0.8251], ["O", 0.1115, 0.0919, 0.559], ["O", 0.9395, 0.9908, 0.4958], ["Ga", 0.6911, 0.2189, 0.7424], ["O", 0.7699, 0.7903, 0.4807], ["Ga", 0.9651, 0.9874, 0.6262], ["Ga", 0.5375, 0.188, 0.5914], ["O", 0.225, 0.0908, 0.9674], ["O", 0.4023, 0.718, 0.5954], ["O", 0.0209, 0.7287, 0.7117], ["Ga", 0.7711, 0.1895, 0.6514], ["Ga", 0.2061, 0.9848, 0.5825], ["Ga", 0.8233, 0.4612, 0.703], ["O", 0.912, 0.2205, 0.8716], ["Ga", 0.659, 0.4317, 0.8657], ["O", 0.8478, 0.3599, 0.4528], ["O", 0.2828, 0.5715, 0.9429], ["O", 0.706, 0.0473, 0.8828], ["O", 0.8429, 0.691, 0.8749], ["Ga", 0.7229, 0.3931, 0.592], ["O", 0.9535, 0.4631, 0.8966], ["Ga", 0.6053, 0.1566, 0.503], ["Ga", 0.0781, 0.6217, 0.5072], ["O", 0.3957, 0.5061, 0.5367], ["Ga", 0.8763, 0.9586, 0.7817], ["O", 0.5113, 0.8276, 0.5306], ["O", 0.7547, 0.2944, 0.696], ["Ga", 0.957, 0.4703, 0.8392], ["Ga", 0.9735, 0.4833, 0.63], ["Ga", 0.2246, 0.4021, 0.801], ["Ga", 0.1651, 0.1589, 0.9233], ["Ga", 0.4062, 0.2936, 0.9192], ["Ga", 0.9798, 0.6606, 0.766], ["Ga", 0.9557, 0.2366, 0.7887], ["O", 0.1209, 0.7968, 0.8554], ["O", 0.1012, 0.0089, 0.6727], ["O", 0.8641, 0.0291, 0.5831], ["O", 0.5285, 0.2371, 0.7559], ["O", 0.6126, 0.6387, 0.4627], ["O", 0.3818, 0.8456, 0.9849], ["Ga", 0.7215, 0.524, 0.7849], ["Ga", 0.7813, 0.9271, 0.9196], ["Ga", 0.9204, 0.7304, 0.6681], ["O", 0.9007, 0.9208, 0.8774], ["Ga", 0.2616, 0.9835, 0.6785], ["O", 0.1497, 0.6502, 0.4605], ["Ga", 0.5718, 0.4918, 0.5333], ["O", 0.498, 0.0378, 0.4855], ["Ga", 0.7014, 0.9545, 0.5965], ["O", 0.5162, 0.1309, 0.8403], ["O", 0.3662, 0.0995, 0.7014], ["O", 0.5669, 0.4427, 0.592], ["Ga", 0.665, 0.1689, 0.9189], ["O", 0.3765, 0.4781, 0.7775], ["O", 0.8739, 0.9967, 0.727], ["O", 0.2538, 0.8708, 0.7213], ["O", 0.6294, 0.1681, 0.4461], ["O", 0.3678, 0.3484, 0.9728], ["O", 0.618, 0.5885, 0.8817], ["O", 0.6292, 0.6325, 0.5553], ["O", 0.3175, 0.4832, 0.6176], ["O", 0.692, 0.2374, 0.6054], ["O", 0.7596, 0.5713, 0.9518], ["Ga", 0.6841, 0.7217, 0.8565], ["O", 0.6657, 0.5125, 0.73], ["Ga", 0.185, 0.7193, 0.7173], ["O", 0.7192, 0.9501, 0.797], ["O", 0.2374, 0.5278, 0.8445], ["O", 0.3293, 0.2789, 0.8142], ["Ga", 0.6326, 0.6582, 0.9336], ["O", 0.3805, 0.7053, 0.8892], ["O", 0.3239, 0.933, 0.5495], ["Ga", 0.7352, 0.95, 0.6951], ["O", 0.316, 0.9666, 0.626], ["O", 0.2647, 0.2922, 0.4859], ["Ga", 0.8757, 0.8548, 0.5173], ["O", 0.2911, 0.6224, 0.6955], ["O", 0.0811, 0.8847, 0.6011], ["O", 0.0317, 0.2136, 0.7355], ["O", 0.8005, 0.2589, 0.7799], ["O", 0.7965, 0.4752, 0.8337], ["Ga", 0.4678, 0.4448, 0.6384], ["O", 0.7019, 0.037, 0.6489], ["O", 0.4512, 0.4198, 0.8886], ["O", 0.5223, 0.2012, 0.9444], ["O", 0.3381, 0.8657, 0.4551], ["O", 0.9306, 0.8089, 0.7929], ["Ga", 0.4682, 0.3481, 0.7926], ["O", 0.1704, 0.6405, 0.5564]]}, "definitions": "The barrier for holes is the channel's valence edge less the insulator's, and that for electrons is the insulator's conduction edge less the channel's. By our own rule, the glass's valence edge passes over one filled level for every 20 anions, which in oxides usually puts it 0.2 to 0.7 eV under the highest, and with nitrogen can put it further. Its conduction edge passes over up to as many empty levels that are spread over fewer than ten atoms.", "run_times": ["r²SCAN and HSE06 on the channel's crystal in our DFT code (8 atoms): 46 s on 16 vCPUs (Intel Xeon).", "melt, quench and vibrations of the glass with PET-MAD, 6 runs (125 atoms): 2,142 to 2,286 s each on 4 vCPUs (AMD EPYC).", "r²SCAN relaxation of the glass in our DFT code, 6 runs (125 atoms): 135 to 645 s each on 16 vCPUs (AMD EPYC, Intel Xeon).", "levels of the glass in our DFT code, once with HSE06 and twice with dielectric-dependent PBE0, 6 runs (125 atoms): 434 to 827 s each on 16 vCPUs (AMD EPYC).", "melt and quench of the insulator on the channel with PET-MAD, 10 runs (255 atoms): 990 to 4,998 s each on 16 vCPUs (AMD EPYC).", "r²SCAN relaxation of the stack in our DFT code, 10 runs (255 atoms): 244 to 381 s each on 16 vCPUs (AMD EPYC, Intel Xeon)."]}